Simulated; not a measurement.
{"formula": "Hf3C2", "space_group": "Fddd", "property": "Bader charges", "method": {"name": "r²SCAN, with Bader's analysis of the density", "program": "our DFT code", "known_error": "In our tests on over 100 crystals, our DFT code's and VASP's mean charges of an element differed by 0.01 e in the median, and by about 0.3 e at most, in perchlorates, where our DFT code's match a calculation with all the electrons."}, "notes": ["Sites are numbered by element in the order of the structure's list, and are given only where an element's atoms differ by 0.05 e or more.", "A Bader charge is not an oxidation state: in a salt it's usually smaller, and in an alloy it also counts how the atoms share the space.", "Our own script averages the atoms' charges, and gives any maximum of the density on a bond between two like atoms of a non-metal or metalloid to those atoms.", "Electrons between the atoms, as in an electride, count as an atom's unless the density has a maximum there.", "The values leave out spin–orbit coupling."], "values": {"mean_charges_e": {"Hf": 1.51, "C": -2.27}, "charges_of_unlike_sites_e": {"Hf1": 1.47, "Hf2": 1.54}, "mean_basin_volumes_Å3": {"Hf": 15.3, "C": 14.4}}, "structure": {"origin_choice": 2, "cell": {"a": 6.529, "b": 9.309, "c": 19.644}, "sites": [["Hf", "16e", 0.3658, 0.125, 0.125], ["Hf", "32h", 0.119, 0.3659, 0.2054], ["C", "16g", 0.125, 0.125, 0.0421], ["C", "16g", 0.125, 0.125, 0.375]], "relaxed_in": "r²SCAN", "starting_structure": "a calculated one from the Alexandria database"}, "ground_state": {"method": "r²SCAN", "program": "our DFT code", "energy_above_hull_meV_per_atom": 0, "magnetic_order": "none"}, "run_times": {"this_property": ["Our DFT code, r²SCAN single point with Bader charges (20 atoms, 288 k-points): 30 s on 16 vCPUs (AMD EPYC)."]}}